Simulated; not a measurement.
{"material": "Fd-3m LiZn(100) on Fm-3m Th(111)", "family": "joints between two conductors", "design": {"substrate": "Th", "film": "LiZn", "fit": 1}, "method": "One abrupt interface between two stoichiometric slabs in vacuum, at 0 K, with the film strained to the substrate. Each crystal was relaxed beforehand in r²SCAN+rVV10 in VASP. The learned potential PET-MAD ranked its faces and endings, and with D3 chose the arrangement, and but for a ferromagnet set the film's thinning and inner displacements and each slab's far face, which DFT holds as they are. r²SCAN+rVV10 in our DFT code (PAW, 480 eV, dipole correction) relaxed up to 6 Å on each side of the interface, and the same atoms of each slab alone, for up to three pairs of endings. The values are those of the pair with the highest work of separation less what its two cuts cost in the potential.", "check_against_measurements": {"summary": "The works were compared with published values for 30 pairs. The 6 pairs of solid elements, whose values rest on estimated surface energies, were 0.27 J/m² off (root mean square), but the 24 of a metal on a carbide, nitride or boride, mostly measured as liquid drops and then raised by 28% (the median by which the solid metals' calculated surface energies exceed their liquids' measured surface tensions), were 1.3 J/m² too high on average, and their differences hardly beat predicting none (1.15 against 1.26 J/m²). The work functions of 41 faces, nearly all of elements, were 0.31 eV off, and 0.11 eV too low on average. Works between other compounds, and the distance, are unchecked. About a fifth of the library was added after this comparison: most of its magnets, ordered alloys and semimetals, every crystal of over 24 atoms, and those with Pr, Nd or a noble gas.", "properties": {"work of separation": {"bar": "missed, with an error in a change of 1.18 J/m², against a bar of 0.45 and 1.44 for predicting no change", "least_change_taken_as_resolved": "1.45 J/m²"}, "contact potential": {"bar": "missed, with an error in a change of 0.41 eV, against a bar of 0.30 and 0.82 for predicting no change", "least_change_taken_as_resolved": "0.45 eV"}}}, "warnings": ["Nothing tests whether the two crystals would react, or whether this interface could be grown. Other faces, endings or oxygen contents can give very different values."], "substrate": {"formula": "Th", "space_group": "Fm-3m", "lattice_lengths_A": [5.022, 5.022, 5.022], "face": "(111)", "cells_in_the_ending": 1, "outer_planes_before_relaxing": "Th, Th at 2.9 Å", "bare_work_function_eV": 3.57}, "film": {"formula": "LiZn", "space_group": "Fd-3m", "lattice_lengths_A": [6.076, 6.076, 6.076], "face": "(100)", "cells_in_the_ending": 1, "outer_planes_before_relaxing": "LiZn, LiZn at 1.5 Å", "bare_work_function_eV": 3.36}, "fit": "3 cells of LiZn(100) on 5 of Th(111), with [001] along [1-21], in 54.6 Å² and 68 atoms; the film is strained by +1.2% and −2.6% in the plane and +1.0% along its normal", "values": {"work_of_separation_J_per_m2": 1.8, "shortest_distance_across_A": 3.04, "contact_potential_eV": -0.21}, "standard_errors": {}, "definitions": {"work_of_separation_J_per_m2": "The energy to part the interface into two relaxed slabs, with the film still strained.", "shortest_distance_across_A": "The shortest distance between an atom of the substrate and one of the film.", "contact_potential_eV": "The film's work function less the substrate's, on the bare faces that join."}, "search": ["the learned potential PET-MAD, with D3's dispersion, relaxed 32 placings, and has a work of separation of 1.96 J/m² for this one", "LiZn ends, before relaxing and in one cell of its face, in LiZn, LiZn at 1.5 Å"], "other_endings": [], "bonding": "shortest distance across 3.04 Å (Zn–Th, the film's atom first); contacts within 1.17 times their covalent radii and 0.7 Å of both atoms' shortest: Zn–Th 14.7 per nm² at 3.04–3.45 Å, Li–Th 14.7 per nm² at 3.09–3.54 Å", "structure": {"cell_A": [[0.0, 6.15, 0.0], [-8.877, -3.075, 0.0], [0.0, 0.0, 35.84]], "symbols": "Th Th Th Th Th Th Th Th Th Th Th Th Th Th Th Th Th Th Th Th Li Zn Li Zn Li Zn Li Zn Li Zn Li Zn Li Zn Li Zn Li Zn Li Zn Li Zn Li Zn Li Zn Li Zn Li Zn Li Zn Li Zn Li Zn Li Zn Li Zn Li Zn Li Zn Li Zn Li Zn", "substrate_atoms": 20, "positions_from_the_learned_potential_A": [[-3.55, 0.04, 7.11], [-5.33, 1.03, 9.86], [-7.23, 1.93, 12.69], [-6.55, 0.19, 15.51], [-8.88, -3.04, 7.11], [-1.78, 1.03, 9.86], [-3.67, 1.94, 12.72], [-3.1, 0.17, 15.55], [-1.78, 3.11, 7.11], [-3.55, 4.11, 9.86], [-5.43, -1.15, 12.68], [-5.12, 3.26, 15.56], [-5.33, 3.11, 7.11], [-7.1, -2.04, 9.86], [-0.12, 1.96, 12.65], [-8.58, -2.87, 15.44], [-7.1, 0.04, 7.11], [-0.0, 4.11, 9.86], [-1.89, 5.02, 12.68], [-1.39, 3.29, 15.55], [-2.87, 0.2, 28.73], [-8.79, -2.87, 28.28], [-1.39, 1.74, 26.87], [-1.39, 4.81, 26.96], [-8.79, -2.88, 25.35], [-2.87, 0.2, 25.43], [-1.39, 4.81, 23.91], [-1.39, 1.74, 23.9], [-2.86, 0.2, 22.41], [-8.78, -2.88, 22.41], [-1.39, 1.76, 20.91], [-1.4, 4.79, 20.92], [-8.75, -2.89, 19.58], [-2.89, 0.2, 19.48], [-1.35, 4.98, 18.05], [-1.33, 1.53, 17.97], [-8.79, 0.2, 28.73], [-5.83, 0.2, 28.28], [-7.31, 1.74, 26.87], [-7.31, -1.34, 26.96], [-5.83, 0.2, 25.35], [-8.78, 0.2, 25.43], [-7.31, -1.34, 23.91], [-7.31, 1.74, 23.9], [-8.78, 0.2, 22.4], [-5.82, 0.2, 22.41], [-7.3, 1.73, 20.92], [-7.29, -1.32, 20.92], [-5.88, 0.23, 19.45], [-8.8, 0.2, 19.36], [-7.34, -1.43, 17.99], [-7.35, 1.85, 17.91], [-5.83, 3.28, 28.73], [-2.87, 3.28, 28.28], [-4.35, -1.33, 26.87], [-4.35, 1.74, 26.96], [-2.87, 3.27, 25.35], [-5.83, 3.28, 25.43], [-4.35, 1.73, 23.91], [-4.35, -1.34, 23.9], [-5.83, 3.27, 22.41], [-2.87, 3.27, 22.41], [-4.35, -1.35, 20.91], [-4.34, 1.75, 20.91], [-2.86, 3.27, 19.34], [-5.78, 3.28, 19.39], [-4.34, 1.65, 17.99], [-4.36, -1.22, 17.95]], "relaxed_positions_A": [[-3.55, 0.04, 7.11], [-5.33, 1.03, 9.86], [-7.08, 2.06, 12.69], [-6.91, 0.1, 15.62], [-8.88, -3.04, 7.11], [-1.78, 1.03, 9.86], [-3.54, 2.06, 12.73], [-3.34, 0.07, 15.64], [-1.78, 3.11, 7.11], [-3.55, 4.11, 9.86], [-5.28, -1.01, 12.74], [-5.38, 3.13, 15.65], [-5.33, 3.11, 7.11], [-7.1, -2.04, 9.86], [0.02, 2.08, 12.73], [-8.81, -3.02, 15.54], [-7.1, 0.04, 7.11], [-0.0, 4.11, 9.86], [-1.75, 5.13, 12.69], [-1.73, 3.18, 15.59], [-2.95, 0.1, 29.07], [-8.87, -2.98, 28.63], [-1.47, 1.64, 27.21], [-1.47, 4.71, 27.3], [-8.86, -2.98, 25.7], [-2.95, 0.1, 25.77], [-1.47, 4.71, 24.25], [-1.47, 1.64, 24.25], [-2.93, 0.1, 22.71], [-8.87, -2.98, 22.71], [-1.48, 1.68, 21.15], [-1.49, 4.67, 21.14], [-8.87, -2.99, 19.8], [-2.97, 0.09, 19.63], [-1.43, 4.84, 18.17], [-1.44, 1.47, 18.08], [-8.87, 0.1, 29.07], [-5.91, 0.1, 28.63], [-7.39, 1.64, 27.21], [-7.39, -1.44, 27.3], [-5.91, 0.1, 25.7], [-8.86, 0.1, 25.77], [-7.38, -1.44, 24.25], [-7.38, 1.64, 24.25], [-8.87, 0.09, 22.73], [-5.9, 0.1, 22.73], [-7.39, 1.6, 21.16], [-7.38, -1.43, 21.15], [-5.95, 0.09, 19.62], [-8.86, 0.09, 19.49], [-7.42, -1.59, 18.15], [-7.41, 1.78, 18.1], [-5.91, 3.18, 29.07], [-2.95, 3.18, 28.63], [-4.43, -1.44, 27.21], [-4.43, 1.64, 27.3], [-2.95, 3.17, 25.7], [-5.9, 3.17, 25.77], [-4.43, 1.63, 24.25], [-4.43, -1.44, 24.25], [-5.91, 3.16, 22.71], [-2.95, 3.17, 22.73], [-4.42, -1.44, 21.18], [-4.43, 1.63, 21.15], [-2.94, 3.16, 19.54], [-5.89, 3.17, 19.64], [-4.46, 1.58, 18.16], [-4.47, -1.41, 18.09]], "largest_force_eV_per_A": 0.034}, "run_times": ["structure search with the learned potential PET-MAD and D3 (68 atoms): 89 s on 16 vCPUs (AMD EPYC).", "r²SCAN+rVV10 relaxation of a slab in our DFT code, 2 runs (48 to 68 atoms): 33 to 182 s each on 16 vCPUs (AMD EPYC).", "r²SCAN+rVV10 single point of a slab in our DFT code, 2 runs (48 to 68 atoms): 28 to 89 s each on 16 vCPUs (AMD EPYC).", "r²SCAN+rVV10 relaxation of a slab in our DFT code (20 atoms): 205 s on 16 vCPUs (AMD EPYC).", "r²SCAN+rVV10 single point of a slab in our DFT code (20 atoms): 54 s on 16 vCPUs (AMD EPYC)."]}